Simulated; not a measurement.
{"formula": "Na3PuO4(OH)2", "space_group": "Fdd2", "property": "magnetic ground state among collinear orders", "method": {"name": "r²SCAN+U (U = 1 eV on Pu)", "program": "dft", "known_error": "Our tests don't give its error for the magnetic order of a compound of Np or Pu, and it can choose the wrong order, or give one to a crystal that really has none."}, "notes": ["The moments are spins alone, and a site's is that within a sphere whose radius is about 0.4 of its atom's shortest bond.", "A label such as O2 counts that element's sites, in the structure's order.", "The values with spin–orbit coupling rest on a further run, with no atom moved and the spins started along c. All the others leave it out. A small change in an actinide's spin doesn't show that the coupling matters little.", "The moments on plutonium are the spins alone, without the orbital moment, which opposes the spin and is usually as large or larger. The real moments on plutonium, and their order, may be quite different, or they may vanish.", "With spin–orbit coupling a gap in r²SCAN+U is usually too narrow, so it needn't be nearer the real one than the gap without."], "caution": "Some of these results are doubtful; see the notes after them.", "structure": {"cell": {"a": 5.92, "b": 19.962, "c": 10.179}, "sites": [["Na", "8a", 0, 0, 0], ["Na", "16b", -0.0033, 0.0909, 0.658], ["Pu", "8a", 0, 0, 0.335], ["O", "16b", 0.0575, 0.1793, 0.0976], ["O", "16b", 0.107, 0.1977, 0.7152], ["O", "16b", 0.1095, 0.198, 0.4536], ["H", "16b", 0.0049, 0.1376, 0.1356]], "relaxed_in": "r²SCAN+U (U = 1 eV on Pu)", "starting_structure": "a guess, made by putting other elements into another crystal's structure, and relaxing or resizing it with learned potentials"}, "values": {"magnetic_order": "ferromagnetic", "kind_of_order_is_decided_in_this_method": false, "net_moment_μB_per_formula_unit": 1.0, "magnetisation_T": 0.078, "site_moments_μB": {"Pu": 1.04, "O2": -0.06, "O3": -0.06}, "with_spin_orbit": {"sizes_of_spin_moments_μB": {"Pu": 0.97}, "net_spin_moment_μB_per_formula_unit": 0.96}, "without_it_on_the_same_k_points": {"sizes_of_spin_moments_μB": {"Pu": 1.04}, "net_spin_moment_μB_per_formula_unit": 1.0}, "list_of_orders": [{"order": "spins opposed in all of the Pu–Pu pairs at 5.79 Å and none at 5.89 Å", "energy_meV_per_magnetic_atom": -0.1}, {"order": "spins opposed in 1/4 of the Pu–Pu pairs at 5.79 Å and half at 5.89 Å", "energy_meV_per_magnetic_atom": 0.0}, {"order": "spins opposed in half of the Pu–Pu pairs at 5.79 Å and none at 5.89 Å", "energy_meV_per_magnetic_atom": 0.0}, {"order": "parallel spins", "energy_meV_per_magnetic_atom": 0}]}, "ground_state": {"method": "r²SCAN+U", "program": "dft", "energy_above_hull_meV_per_atom": 2}, "notes_on_the_results": {"notes": ["By their coarse meshes of k-points, the list's energies can be several meV off.", "The lowest orders that were compared lie within 1 meV per magnetic atom of each other, so in this method the crystal would order only below about 10 K, if at all, unless other pairs of spins couple more strongly.", "The magnetic order is undecided, since the lowest states are too close to rank with confidence. One of them has opposed spins and no net moment, and the values are for another.", "No state is clearly lower than this one, of those found from seven collinear starts. The list's distances and energies, per Pu, are from rougher runs with fewer k-points, on the structure relaxed from parallel spins. With the full k-points, and relaxed only where that promised a gain, the best other state lies 0.1 meV per Pu lower. That is so slight that parallel spins are shown by convention. In the rougher runs, an opposed order at 0.0 meV per Pu has a gap in r²SCAN+U that is 0.06 eV wider than parallel spins'. The list leaves out further states, from 0.0 up.", "The electrons with a U may settle in several states, and this is the lowest that a search found in this cell."]}}